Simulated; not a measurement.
{"material": "amorphous SiO₂/largely crystalline HfO₂ with an oxide layer of Eu", "family": "dipole layers between amorphous silica and largely crystalline hafnia", "design": {"dopant": "Eu", "codopant": null, "share": 50}, "added_cations_1e14_per_cm2": {"Eu": 7.26}, "method": "Learned potentials made this structure. NEP89 quenched the two films, and PET-MAD relaxed them, and then, with every mass set to 25 u, melted the middle of the stack at 5000 K, held it at 3200 K for 4.5 ps, cooled it to 1400 K in 9 ps and then to 100 K, and relaxed it. r²SCAN in VASP at 420 eV (PAW, Γ point, dipole correction) then relaxed it for up to 12 steps, towards 0.12 eV/Å. Atoms tagged 0 stayed where the potentials put them, and those tagged 2 moved as one body. A threshold shift is the vacuum step of a blank, which is the same stack with a layer of HfO₂, less this stack's. The learned potential is poor for open 4f shells, so it melted Y in place of Eu, and only the DFT relaxation tells the two apart. There Eu is trivalent, with its 4f electrons held in the core, so their levels are left out of the gap. Our DFT code has no PAW file of Eu, Gd or Yb with 4f in the core, so VASP calculated these cells. The undoped ones are our DFT code's.", "check_against_measurements": "This method missed its check: for six elements, differences between mean shifts were 0.32 V off, where 0.25 was allowed and predicting no change gives 0.44. That supports a large change's direction, and not its size. The other quantities are unchecked. No measured shift was compared for Eu.", "limits": "There is no silicon channel, gate metal or fixed charge, and the layer was put at the interface by hand. The potentials have no explicit long-range electrostatics. PET-MAD's energies favour large dipoles more than r²SCAN's do, so it probably exaggerates differences between layers. The slab's free faces can set its gap. The melt's height is fixed by an assumed volume for each oxide, which the added thickness mostly repeats.", "note": "This is one small glass. Its step scatters from glass to glass by 0.6 to 1.2 V, depending on the layer, so only the mean of many is a prediction. A state's shares are of its weight inside VASP's PAW spheres, and another division would give other shares.", "zero_of_the_shifts": "The blank only adds HfO₂ to HfO₂, which should shift nothing, yet its vacuum step lies 0.26 ± 0.05 V from that of the stack with no layer, for an unknown cause. So the zero of these shifts is unsure by about that much, and those from the blank were mostly more negative than the measured ones.", "threshold_shift_of_all_cells_V": {"mean": -0.406, "standard_error": 0.071, "cells": 128, "mean_from_the_stack_with_no_layer": -0.141}, "r2SCAN": {"vacuum_step_hafnia_less_silica_eV": -0.906, "slab_gap_eV": 4.328, "highest_filled_state_shares": {"Si": 0.0, "O": 0.94, "Hf": 0.04, "Eu": 0.03}, "lowest_empty_state_shares": {"Si": 0.0, "O": 0.15, "Hf": 0.78, "Eu": 0.07}, "threshold_shift_V": -0.603, "largest_force_left_eV_per_angstrom": 0.054, "dopants": {"Eu": {"effective_coordination_number": 5.09, "oxygen_bond_angstrom": 2.3, "share_of_its_oxygens_on_Si": 0.6, "share_of_its_oxygens_on_Hf": 0.4}}, "Si_O_Si_bridges": 40, "oxygens_on_one_Si": 16, "O_O_bonds": 0}, "structure_from_the_learned_potentials": {"cell_angstrom": [10.5, 10.5, 29.0], "elements": "Si O O O O O O Si O Si O O Si O Si Si O O O O O O O Si O Si Si Si O Si O O Si O Si O O O Si Si O O O O O O Si Si O O O O O O Si Si O O O O O Si Si O O O O Si O Si O Si O Hf Hf O Hf Hf Hf O O Hf Hf O O Hf Hf O Hf O O O O O O O Hf O Hf Hf O O O Hf O O O O O O Hf O O Hf O O O Hf O O O Hf O O O Hf O Hf O O O O O O O Hf Hf O Hf Hf O O O O O Eu Eu O Eu O O Eu O O O Eu Eu O O O O Eu Eu O", "tags": "00010101010100010110011010101001110000010110100111100011001011001011111012222121222122121121212221111221221122111111122222211221112121211221211111111111111111111111", "positions_angstrom": [[4.192, 7.309, 6.193], [10.113, 2.678, 6.869], [5.676, 0.878, 5.071], [3.597, 5.119, 12.18], [7.445, 2.252, 6.577], [2.585, 7.986, 9.989], [2.158, 2.069, 6.348], [4.956, 0.224, 13.875], [2.629, 6.923, 5.966], [0.624, 0.727, 11.493], [1.363, 6.406, 8.294], [1.566, 5.578, 10.793], [7.486, 5.762, 8.528], [6.693, 7.176, 8.414], [5.198, 10.013, 5.89], [8.624, 0.273, 9.73], [8.448, 8.192, 6.327], [7.67, 5.157, 10.001], [6.219, 9.658, 14.278], [10.499, 6.681, 5.926], [5.989, 3.708, 5.203], [3.68, 3.367, 10.116], [0.191, 7.71, 10.769], [3.377, 1.341, 7.143], [10.376, 1.448, 12.719], [1.363, 6.176, 6.666], [2.727, 1.265, 15.718], [5.959, 2.256, 5.953], [4.342, 10.495, 12.454], [1.162, 3.162, 7.029], [6.44, 9.789, 6.911], [6.446, 5.038, 14.998], [1.394, 6.946, 9.856], [1.495, 9.842, 11.835], [8.837, 1.728, 7.174], [5.156, 6.067, 5.834], [8.263, 9.516, 8.73], [6.666, 4.734, 7.573], [5.213, 7.354, 9.031], [6.801, 8.324, 15.135], [4.788, 8.552, 5.287], [5.742, 4.076, 11.465], [4.731, 5.897, 9.759], [4.737, 2.256, 7.053], [7.684, 0.336, 11.008], [1.644, 3.34, 8.585], [6.424, 5.077, 5.979], [7.345, 4.519, 11.457], [8.178, 3.244, 11.885], [7.467, 5.659, 12.59], [10.179, 0.241, 10.28], [8.926, 6.031, 7.844], [8.643, 1.626, 8.781], [3.774, 10.405, 6.559], [4.403, 4.686, 10.775], [7.792, 5.588, 14.193], [4.245, 7.67, 7.791], [7.83, 5.786, 5.479], [5.226, 8.573, 10.048], [1.404, 4.589, 6.343], [7.789, 9.156, 16.173], [0.712, 8.382, 12.196], [8.938, 6.659, 6.334], [8.978, 0.225, 6.562], [2.724, 2.517, 14.647], [2.813, 1.052, 8.641], [10.212, 8.802, 13.366], [2.466, 2.427, 9.608], [1.808, 1.718, 10.893], [2.034, 5.714, 12.358], [5.856, 1.624, 14.069], [8.029, 9.513, 7.119], [4.302, 6.918, 20.107], [9.578, 1.524, 23.502], [4.331, 9.357, 22.401], [0.832, 7.918, 23.926], [6.079, 1.522, 23.503], [7.812, 3.167, 18.718], [9.578, 6.773, 23.501], [4.28, 1.559, 19.716], [2.58, 8.241, 22.109], [7.828, 9.36, 22.404], [2.58, 6.77, 23.498], [1.027, 1.62, 19.503], [0.826, 5.478, 23.868], [0.83, 4.107, 22.4], [6.088, 0.49, 19.772], [7.824, 5.48, 23.875], [2.591, 0.351, 19.764], [0.779, 9.665, 20.234], [7.83, 2.672, 23.928], [5.507, 7.654, 15.765], [6.08, 2.993, 22.113], [4.661, 3.69, 16.371], [7.831, 7.922, 23.929], [4.329, 7.919, 23.927], [7.828, 4.11, 22.402], [0.89, 8.035, 16.362], [9.611, 5.884, 19.803], [4.358, 3.04, 18.238], [7.849, 9.708, 20.178], [2.58, 2.99, 22.108], [4.327, 2.669, 23.927], [4.371, 8.275, 18.611], [7.825, 0.231, 23.877], [9.568, 0.271, 21.917], [9.427, 2.012, 18.159], [3.698, 5.675, 15.092], [0.832, 2.669, 23.926], [2.575, 0.266, 21.916], [2.7, 5.585, 19.76], [7.749, 4.36, 20.324], [6.131, 4.467, 18.231], [0.602, 3.326, 18.317], [8.658, 1.07, 15.004], [9.596, 7.18, 18.256], [5.884, 9.702, 18.197], [0.83, 9.357, 22.4], [9.578, 8.245, 22.113], [6.075, 0.27, 21.917], [0.826, 0.228, 23.87], [4.329, 4.108, 22.4], [2.576, 5.516, 21.915], [3.111, 1.615, 17.284], [2.583, 4.045, 18.432], [6.08, 6.77, 23.502], [6.074, 5.519, 21.915], [6.094, 5.759, 19.858], [6.324, 1.849, 17.983], [4.415, 4.324, 20.206], [4.33, 0.228, 23.872], [9.397, 4.499, 18.362], [6.08, 8.244, 22.113], [3.959, 0.233, 15.188], [9.567, 5.52, 21.916], [5.163, 5.773, 16.51], [9.617, 0.558, 19.717], [9.579, 2.995, 22.113], [2.58, 1.521, 23.5], [0.716, 8.411, 18.336], [4.329, 5.477, 23.871], [4.371, 9.584, 20.28], [5.986, 7.0, 18.154], [0.763, 4.396, 20.188], [3.352, 6.548, 17.7], [1.75, 6.016, 15.816], [4.458, 3.794, 14.2], [1.856, 7.303, 12.779], [3.582, 9.731, 10.582], [7.805, 1.685, 20.086], [9.086, 4.692, 14.516], [0.253, 3.153, 14.464], [7.821, 7.22, 14.537], [1.206, 0.699, 15.616], [2.628, 9.36, 18.354], [6.854, 0.734, 16.081], [10.122, 9.737, 15.337], [1.381, 4.886, 13.577], [0.824, 4.026, 16.407], [7.803, 6.853, 20.065], [1.113, 6.878, 19.66], [7.811, 8.377, 18.411], [8.008, 1.386, 12.805], [9.726, 9.816, 18.104]]}, "structure_after_r2SCAN": {"cell_angstrom": [10.5, 10.5, 29.0], "elements": "Si O O O O O O Si O Si O O Si O Si Si O O O O O O O Si O Si Si Si O Si O O Si O Si O O O Si Si O O O O O O Si Si O O O O O O Si Si O O O O O Si Si O O O O Si O Si O Si O Hf Hf O Hf Hf Hf O O Hf Hf O O Hf Hf O Hf O O O O O O O Hf O Hf Hf O O O Hf O O O O O O Hf O O Hf O O O Hf O O O Hf O O O Hf O Hf O O O O O O O Hf Hf O Hf Hf O O O O O Eu Eu O Eu O O Eu O O O Eu Eu O O O O Eu Eu O", "tags": "00010101010100010110011010101001110000010110100111100011001011001011111012222121222122121121212221111221221122111111122222211221112121211221211111111111111111111111", "positions_angstrom": [[4.192, 7.309, 6.193], [10.113, 2.678, 6.869], [5.676, 0.878, 5.071], [3.602, 5.199, 12.029], [7.445, 2.252, 6.577], [2.631, 7.883, 10.038], [2.158, 2.069, 6.348], [5.017, 0.329, 13.713], [2.629, 6.923, 5.966], [0.633, 0.683, 11.488], [1.363, 6.406, 8.294], [1.47, 5.523, 10.72], [7.486, 5.762, 8.528], [6.693, 7.176, 8.414], [5.198, 10.013, 5.89], [8.556, 0.279, 9.718], [8.448, 8.192, 6.327], [7.707, 5.088, 9.946], [6.363, 9.806, 13.928], [10.499, 6.681, 5.926], [5.989, 3.708, 5.203], [3.713, 3.334, 10.101], [0.176, 7.716, 10.671], [3.377, 1.341, 7.143], [10.446, 1.326, 12.784], [1.363, 6.176, 6.666], [2.942, 1.39, 15.639], [5.959, 2.256, 5.953], [4.265, 10.598, 12.362], [1.162, 3.162, 7.029], [6.44, 9.789, 6.911], [6.56, 5.215, 14.81], [1.386, 6.922, 9.83], [1.518, 9.798, 11.739], [8.837, 1.728, 7.174], [5.156, 6.067, 5.834], [8.263, 9.516, 8.73], [6.666, 4.734, 7.573], [5.213, 7.354, 9.031], [6.935, 8.497, 14.826], [4.788, 8.552, 5.287], [5.775, 4.111, 11.461], [4.766, 5.85, 9.653], [4.737, 2.256, 7.053], [7.493, 0.36, 10.882], [1.644, 3.34, 8.585], [6.424, 5.077, 5.979], [7.407, 4.496, 11.408], [8.239, 3.226, 11.847], [7.605, 5.698, 12.446], [10.075, 0.233, 10.36], [8.926, 6.031, 7.844], [8.643, 1.626, 8.781], [3.774, 10.405, 6.559], [4.446, 4.681, 10.699], [7.921, 5.729, 14.046], [4.245, 7.67, 7.791], [7.83, 5.786, 5.479], [5.262, 8.525, 10.093], [1.404, 4.589, 6.343], [7.941, 9.349, 15.823], [0.681, 8.368, 12.104], [8.938, 6.659, 6.334], [8.978, 0.225, 6.562], [2.989, 2.555, 14.509], [2.813, 1.052, 8.641], [10.157, 8.856, 13.214], [2.463, 2.433, 9.61], [1.748, 1.728, 10.859], [2.014, 5.673, 12.24], [5.903, 1.741, 13.858], [8.029, 9.513, 7.119], [4.618, 7.175, 19.802], [9.89, 1.788, 23.139], [4.642, 9.621, 22.038], [1.143, 8.182, 23.563], [6.391, 1.786, 23.14], [8.118, 3.412, 18.406], [9.89, 7.037, 23.138], [4.588, 1.815, 19.505], [2.892, 8.505, 21.746], [8.14, 9.624, 22.042], [2.891, 7.034, 23.135], [1.31, 1.847, 19.25], [1.138, 5.742, 23.505], [1.141, 4.371, 22.037], [6.389, 0.75, 19.474], [8.136, 5.744, 23.512], [2.916, 0.621, 19.369], [1.081, 9.904, 19.869], [8.142, 2.936, 23.565], [5.628, 7.868, 15.483], [6.391, 3.257, 21.75], [4.816, 3.898, 16.185], [8.142, 8.185, 23.566], [4.64, 8.182, 23.564], [8.14, 4.374, 22.04], [1.151, 8.311, 16.064], [9.932, 6.119, 19.468], [4.648, 3.311, 18.066], [8.144, 9.96, 19.84], [2.891, 3.254, 21.745], [4.639, 2.933, 23.564], [4.662, 8.518, 18.3], [8.136, 0.495, 23.514], [9.879, 0.535, 21.554], [9.738, 2.242, 17.879], [3.816, 5.857, 14.859], [1.143, 2.933, 23.563], [2.886, 0.53, 21.553], [3.001, 5.873, 19.422], [8.043, 4.598, 19.986], [6.423, 4.707, 17.921], [0.903, 3.54, 18.101], [8.763, 1.395, 14.968], [9.946, 7.382, 17.904], [6.152, 9.996, 17.853], [1.142, 9.621, 22.037], [9.89, 8.509, 21.75], [6.386, 0.534, 21.554], [1.138, 0.492, 23.507], [4.641, 4.372, 22.037], [2.888, 5.78, 21.552], [3.363, 1.74, 17.21], [2.858, 4.262, 18.196], [6.391, 7.034, 23.139], [6.385, 5.783, 21.552], [6.403, 6.009, 19.517], [6.546, 2.13, 17.79], [4.731, 4.589, 19.861], [4.641, 0.491, 23.51], [9.699, 4.722, 18.066], [6.392, 8.507, 21.75], [4.164, 0.301, 15.134], [9.879, 5.784, 21.553], [5.277, 5.989, 16.252], [9.919, 0.789, 19.38], [9.891, 3.258, 21.75], [2.891, 1.785, 23.137], [1.028, 8.653, 18.038], [4.641, 5.74, 23.508], [4.681, 9.833, 19.926], [6.241, 7.237, 17.828], [1.047, 4.661, 19.884], [3.603, 6.773, 17.484], [1.775, 6.2, 15.43], [4.606, 3.916, 13.964], [1.751, 7.237, 12.753], [3.599, 9.767, 10.462], [8.118, 1.926, 19.76], [9.213, 4.886, 14.47], [0.207, 3.128, 14.458], [7.939, 7.364, 14.28], [1.389, 0.917, 15.576], [2.932, 9.569, 18.024], [6.848, 0.907, 15.953], [10.265, 9.965, 15.174], [1.435, 4.787, 13.429], [1.076, 4.158, 16.207], [8.118, 7.068, 19.712], [1.407, 7.124, 19.359], [8.111, 8.588, 18.06], [8.019, 1.314, 12.733], [10.021, 10.038, 17.752]]}, "run_times": ["melt and quench of 2 cells with the learned potential PET-MAD, 64 runs (164 atoms): 2,331 to 5,099 s each on 4 vCPUs (AMD EPYC, Intel Xeon).", "r²SCAN relaxation in VASP, 128 runs (164 atoms): 930 to 4,250 s each on 16 vCPUs (AMD EPYC, Intel Xeon).", "HSE06 single point in VASP, 4 runs (164 atoms): 1,273 to 1,551 s each on 16 vCPUs (AMD EPYC)."]}